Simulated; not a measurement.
{"formula": "ZnCr2O4", "space_group": "Fd-3m", "property": "relaxed structure and ground state", "method": {"name": "PBE", "program": "dft", "in_general": "The crystal is relaxed with density functional theory in a plane-wave PAW code, using PBE, a GGA functional, with spin. DFT starts from a learned potential's guess (PET-MAD or PET-OMat) where that lies near the starting structure, and from the starting structure too where the guess goes far. A few collinear magnetic orders are tried wherever a moment survives, and the relaxation keeps the starting symmetry unless such an order lowers it. All this is at 0 K, for perfectly ordered crystals, without zero-point energy, spin–orbit coupling, a Hubbard U or long-range dispersion forces."}, "values": {"volume_Å3_per_atom": 10.51, "density_g_per_cm3": 5.27, "formation_energy_eV_per_atom": -1.867, "band_gap_eV": 1.63, "least_direct_gap_eV": 1.63, "magnetic_order": "antiferromagnetic", "net_spin_moment_μB_per_formula_unit": 0.0, "largest_atomic_spin_moment_μB": 2.34}, "structure": {"origin_choice": 2, "cell": {"a": 8.381}, "sites": [["Zn", "8a", 0.125, 0.125, 0.125], ["Cr", "16d", 0.5, 0.5, 0.5], ["O", "32e", 0.2615, 0.2615, 0.2615]], "relaxed_in": "PBE", "starting_structure": "a measured one from the Crystallography Open Database", "before_relaxation": {"space_group": "Fd-3m", "origin_choice": 2, "cell": {"a": 8.329}, "sites": [["Zn", "8a", 0.125, 0.125, 0.125], ["Cr", "16d", 0.5, 0.5, 0.5], ["O", "32e", 0.2666, 0.2666, 0.2666]]}}, "measured": ["Measured at 298 K: a = 8.329 Å (Levy, American Mineralogist, 2005; COD 9003703). The relaxed volume is 1.9% larger. In the measured cell, the relaxed fractional coordinates put every atom within 0.08 Å of its measured place."], "notes_on_the_results": {"notes": ["Relaxed ZnCr₂O₄: space group Fd-3m, 14 atoms in the primitive cell, 10.51 Å³ per atom, 5.27 g/cm³", "Neighbours: Zn has 4 O at 1.98 Å [ZnO₄ tetrahedron]. Cr has 6 O at 2.00 Å [CrO₆ octahedron, angles 84 to 96°]. O has 1 Zn at 1.98 Å and 3 Cr at 2.00 Å. The shortest Cr–Cr distance is 2.96 Å, Zn–Cr 3.47 Å and Zn–Zn 3.63 Å.", "Formation energy: −1.867 eV per atom, from hcp Zn (space group P6_3/mmc), antiferromagnetic bcc Cr (space group Im-3m) and O₂ molecules.", "Magnetism: antiferromagnetic, with no net moment. Spins are opposed in 2/3 of the Cr–Cr pairs at 2.96 Å. The spins form (210) layers 0.9 Å apart, two up and two down. The moments within atomic spheres, whose radii are about 0.4 of each atom's shortest bond and so grow with it, are Cr ±2.34 μB.", "This is the lowest state found from six collinear starts. On the structure relaxed from parallel spins, rougher runs with fewer k-points give the states these energies in meV per Cr, by the share of Cr–Cr pairs that are opposed: this order (2/3 at 2.97 Å and 1/3 at 5.15 Å), −56; 2/3 at 2.97 Å and 2/3 at 5.15 Å, −52; half at 2.97 Å and half at 5.15 Å, −40; 1/3 at 2.97 Å and 2/3 at 5.15 Å, −30; parallel, 0. With each relaxed and with the full k-points, this state lies 64 meV per Cr below parallel spins. The list leaves out the state without moments, which lies at +1332.", "This order strains the crystal by up to 0.4% and shifts atoms by up to 0.02 Å, which is averaged out in the structure above.", "Band gap (PBE): 1.63 eV, direct. That is in the zone of the magnetic cell, which is twice as large as the crystal's primitive cell and folds its bands."]}, "run_times": {"this_calculation": ["PBE single point, 10 runs: from 3 s (14 atoms, 4×4×4 k-mesh, light settings) to 77 s (28 atoms, 150 k-points, spin-polarised) on 4 vCPUs (Intel Xeon), summing to 3.5 min.", "PBE relaxation (14 atoms, 4×4×4 k-mesh, spin-polarised, 4 steps): 20 s on 4 vCPUs (Intel Xeon).", "PBE relaxation, 2 runs (28 atoms, 36 k-points, spin-polarised, 5 steps): 36 to 47 s each on 16 vCPUs (Intel Xeon).", "PBE single point with band energies, 3 runs (28 atoms, 150 k-points, spin-polarised): from 64 s (bands at 19 k-points) to 3.9 min (bands at 65 k-points) on 16 vCPUs (Intel Xeon), summing to 6.8 min.", "Together these used 2.4 vCPU-hours."]}}